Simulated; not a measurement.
{"formula": "KBaNbS4", "space_group": "Pnma", "property": "refractive index and optical absorption", "method": {"name": "r²SCAN+rVV10 by independent particles, moved to HSE06's gap, without excitons, local fields, phonons or spin–orbit coupling", "program": "dft", "known_error": "In our tests on 54 crystals with direct gaps over 1.2 eV, it missed the refractive index measured below the gap by 3% on average, while Abbe numbers were about a quarter too high, and absorption near the edge was often only half the measured."}, "notes": ["The onsets share the error of HSE06's gap. In our tests on 150 semiconductors to which it gave 1 to 4 eV, HSE06 missed the measured gap by 0.3 eV on average, and was up to about 1 eV too narrow in ionic ones.", "The remaining notes are on the crystal's structure and ground state.", "The gap in r²SCAN+rVV10 is typically 20 to 30% too narrow, by our tests."], "structure": {"cell": {"a": 9.184, "b": 6.949, "c": 12.521}, "sites": [["K", "4c", 0.136, 0.25, 0.0823], ["Ba", "4c", 0.4749, 0.25, 0.8253], ["Nb", "4c", 0.2326, 0.25, 0.4239], ["S", "4c", 0.305, 0.25, 0.5976], ["S", "4c", 0.4849, 0.25, 0.0875], ["S", "8d", 0.1732, 0.0109, 0.8426]], "relaxed_in": "r²SCAN+rVV10", "starting_structure": "a calculated one from the Materials Project"}, "values": {"refractive_index_at_long_wavelengths": 2.28, "electronic_permittivity": 5.2, "refractive_index_at_589_nm": 2.45, "refractive_index_at_589_nm_by_polarisation": {"along a": 2.41, "along b": 2.48, "along c": 2.45}, "birefringence_at_long_wavelengths": 0.033, "birefringence_at_589_nm": 0.067, "abbe_number": 9.1, "onset_of_direct_absorption_at_1_per_μm_eV": 3.02, "onset_above_band_gap_eV": 0.05, "onset_of_direct_absorption_at_10_per_μm_eV": 3.31, "direct_absorption_at_589_nm_per_μm": 0, "efficiency_of_an_ideal_solar_cell_0.5_μm_thick_by_direct_absorption_percent": 4.2}, "ground_state": {"method": "r²SCAN+rVV10", "program": "dft", "energy_above_hull_meV_per_atom": 0, "magnetic_order": "none"}, "notes_on_the_results": {"notes": ["Every transition is moved up by 0.59 eV, which makes the least direct gap 2.97 eV, as in HSE06. That is also its band gap.", "The transition across r²SCAN+rVV10's least direct gap, at Γ, is weak: its Kane energy 2|p|²/m is 0.42 eV, as a mean over polarisations (0.00 along a, 1.3 along b and 0.00 along c). The first transition at that point whose mean Kane energy is 1 eV or more lies 0.34 eV higher.", "Some polarisation reaches 1 per μm at 2.98 eV, and at 3.30 eV all of them do, a spread of 0.32 eV. By axis, it is first reached at 3.30 eV along a, 2.98 eV along b and 3.19 eV along c.", "Up to 10 eV, the mean ε₂, smoothed, has peaks of 6.4 at 4.8 eV and 6.0 at 6.6 eV.", "Sunlight (AM1.5G) offers 2.0 mA/cm² above the band gap of 2.97 eV, of which a film 500 nm thick on a mirror, with no reflection at its front, absorbs 1.7. With only the radiative loss of a perfect absorber with that gap, a film's efficiency would be 4.2%."]}, "run_times": {"this_property": ["HSE06 single point with band energies (28 atoms, 12 k-points, bands at 8 k-points): 54 s on 32 vCPUs (AMD EPYC).", "r²SCAN+rVV10 single point with independent-particle optics, 2 runs (28 atoms, 24 k-points): 35 s (1 k-point for the optics, 92 empty bands) and 21 min (181 empty bands) on 16 vCPUs.", "Together these used 6.2 vCPU-hours."]}}